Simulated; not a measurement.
{"formula": "ZnCrO4", "space_group": "Cmcm", "property": "lattice thermal conductivity", "of": {"temperature_K": 600}, "method": {"name": "the phonons' Boltzmann equation with three-phonon, four-phonon and isotope scattering, and wave-like tunnelling between branches, on forces from r²SCAN", "program": "The DFT code, phono3py 4.13 and FourPhonon 1.3, with our own scripts for the force constants", "known_error": "In our test of r²SCAN near 300 K on 7 crystals with such strongly damped phonons, it was typically a factor of 1.4 from the measured value, and mostly too low."}, "notes": ["The crystal is taken as perfectly ordered, and any mixing of its elements on one kind of site, as in a solid solution, would usually lower the conductivity, and greatly if their masses differ widely.", "The conductivity is a mean over directions, for the perfect lattice as it is at 0 K, whether or not that survives to this temperature.", "The force constants were fitted to the forces in 118 randomly displaced supercells, with Born charges found by perturbation theory with r²SCAN.", "The strongest bonds set the cubic forces' share, which says little of a loosely held atom.", "The carriers' medians are weighted by the heat that each mode carries, and that of the free path needn't be the product of the other two. These medians follow whichever modes still carry the heat, so more scattering can raise them.", "Branches are counted from the lowest at each wavevector.", "The phonons' mesh has 630 wavevectors, and a listed mode's share of the heat is that of all its equivalent wavevectors together. The modes nearest Γ also stand for the longer waves that the mesh misses, so their shares, and those of the lowest frequencies, depend on the mesh. The four-phonon rates are sampled at random, so the lifetime and share of a mode that is scattered mostly that way can be far off.", "Tunnelling between branches is in the conductivity, and is left out of the shares of the heat and of the medians.", "An element's sites are numbered in the order in which the structure lists them.", "Wavevectors q are in the reciprocal axes of the conventional cell.", "The remaining notes are on the crystal's structure and ground state.", "The gap in r²SCAN is typically 20 to 30% too narrow, by our tests."], "caution": "Some of these results are doubtful; see the notes after them.", "values": {"conductivity_W_per_m_K": 2.4, "conductivity_by_axis_W_per_m_K": {"a": 3.2, "b": 2.1, "c": 2.0}, "isotopically_pure_conductivity_W_per_m_K": 2.4, "conductivity_in_100_nm_grains_W_per_m_K": 2.2, "conductivity_by_axis_within_one_100_nm_grain_W_per_m_K": {"a": 2.8, "b": 1.9, "c": 1.8}, "frequency_below_which_heat_is_carried_in_100_nm_grains_cm-1": {"50%": 83, "90%": 250}, "percent_of_heat_by_the_lowest_three_branches_in_100_nm_grains": 70, "lattice_thermal_diffusivity_mm2_per_s": 0.78, "isochoric_heat_capacity_MJ_per_m3_K": 3.13, "heat_carriers": {"median_free_path_nm": 7.6, "median_speed_km_per_s": 2.9, "median_lifetime_ps": 2.4, "percent_of_heat_capacity_that_carries_half_the_heat": 1.2}, "frequency_below_which_heat_is_carried_cm-1": {"50%": 72, "90%": 228}, "percent_of_heat_by_frequency_cm-1": {"0 to 50": 29, "50 to 100": 40, "100 to 150": 13, "150 to 200": 5, "200 to 250": 4, "250 to 300": 1, "300 to 350": 0, "350 to 400": 2, "400 to 450": 1, "over 450": 5}, "percent_of_heat_by_branch": {"1": 24, "2": 24, "3": 25, "4": 3, "5": 4, "6": 2, "7 to 36": 18}, "modes_that_carry_the_most_heat": [{"branch": 3, "at": "q = (1/9, 0, 0)", "equivalent_wavevectors": 2, "frequency_cm-1": 48, "speed_km_per_s": 6.9, "lifetime_ps": 8.8, "percent_of_heat": 3.1}, {"branch": 3, "at": "q = (0, 1/5, 0)", "equivalent_wavevectors": 2, "frequency_cm-1": 43, "speed_km_per_s": 5.1, "lifetime_ps": 12, "percent_of_heat": 3.1}, {"branch": 2, "at": "q = (1/9, 0, 1/7)", "equivalent_wavevectors": 4, "frequency_cm-1": 32, "speed_km_per_s": 3.1, "lifetime_ps": 21, "percent_of_heat": 2.9}, {"branch": 3, "at": "q = (1/9, 1/5, 0)", "equivalent_wavevectors": 4, "frequency_cm-1": 62, "speed_km_per_s": 6.1, "lifetime_ps": 5.3, "percent_of_heat": 2.9}, {"branch": 1, "at": "q = (1/9, 0, 0)", "equivalent_wavevectors": 2, "frequency_cm-1": 20, "speed_km_per_s": 3.1, "lifetime_ps": 27, "percent_of_heat": 1.9}, {"branch": 3, "at": "q = (0, 0, 1/7)", "equivalent_wavevectors": 2, "frequency_cm-1": 37, "speed_km_per_s": 4.7, "lifetime_ps": 8.8, "percent_of_heat": 1.8}, {"branch": 2, "at": "q = (1/9, 1/5, 1/7)", "equivalent_wavevectors": 8, "frequency_cm-1": 42, "speed_km_per_s": 3.1, "lifetime_ps": 6.6, "percent_of_heat": 1.7}, {"branch": 3, "at": "q = (1/9, 1/5, 1/7)", "equivalent_wavevectors": 8, "frequency_cm-1": 72, "speed_km_per_s": 5.4, "lifetime_ps": 2.2, "percent_of_heat": 1.7}], "heat_capacity_weighted_anharmonic_linewidth_percent_of_frequency": 6.5, "cubic_forces_at_classical_thermal_displacements_percent_of_harmonic": 19, "four_phonon_percent_of_heat_carrying_phonons_scattering": 16, "tunnelling_percent_of_conductivity": 21}, "structure": {"cell": {"a": 5.503, "b": 8.281, "c": 6.279}, "sites": [["Zn", "4a", 0, 0, 0], ["Cr", "4c", 0, 0.3587, 0.25], ["O", "8f", 0, 0.2461, 0.0412], ["O", "8g", 0.2481, 0.974, 0.25]], "relaxed_in": "r²SCAN", "starting_structure": "a calculated one from the Materials Project"}, "ground_state": {"method": "r²SCAN", "program": "dft", "energy_above_hull_meV_per_atom": 0, "magnetic_order": "none"}, "notes_on_the_results": {"notes": ["The conductivity would be 18% higher without four-phonon scattering, and 1% higher in the relaxation-time approximation.", "Our own correction for the longest sound waves, which phono3py's mesh samples poorly, gives 10% of the conductivity.", "The grains' walls are taken to scatter every phonon. The conductivity in grains includes 0.50 W/(m K) of tunnelling, which was calculated again with the walls' scattering added to the modes' widths. The values by axis within one grain include tunnelling.", "Tunnelling isn't calculated again for the mean values without four-phonon scattering and with one isotope of each element, but is held at 0.50 W/(m K).", "By the fitted force constants, the lowest optical mode at Γ is 121 cm⁻¹, with 70% of its kinetic energy on Zn and 28% on O (27% on O1); and the lowest mode of the waves that double the cell, at q = (0, 0, 1/2), is 79 cm⁻¹, moving the atoms mostly along b, with 42% of its kinetic energy on Zn, 32% on O (17% on O1 and 16% on O2) and 26% on Cr. A mode can be low because its atoms are heavy, so these shares needn't show which atom is held most loosely.", "At 600 K its phonons are strongly damped. Heat then also shifts their frequencies, which is left out, and can change the value by a third or more.", "A separate calculation of its harmonic spectrum, by frozen waves, found no imaginary mode at its own wavevectors."]}, "run_times": {"this_property": ["Drawing of randomly displaced supercells: 2 s on 4 vCPUs (AMD EPYC).", "r²SCAN single point, 108 runs: from 11 s (36 atoms, 6 k-points) to 29 s (60 atoms, 6 k-points) on 4 vCPUs (AMD EPYC), summing to 35 min.", "r²SCAN single point, 14 runs: from 8 s (60 atoms, 2×2×2 k-mesh) to 18 s (60 atoms, 12 k-points) on 16 vCPUs (AMD EPYC), summing to 2.6 min.", "r²SCAN DFPT permittivity and Born charges with their ground state (12 atoms, 128 k-points, further k-points of its own for the field's response): 10 s on 16 vCPUs (AMD EPYC).", "phono3py and FourPhonon, phonon Boltzmann transport with three-phonon scattering and randomly sampled four-phonon processes, after a fit of force constants to given forces (12 atoms, 630 three-phonon q-points): 4.2 min on 16 vCPUs (AMD EPYC).", "Together these used 4.2 vCPU-hours."]}}